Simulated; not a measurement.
{"formula": "BaAu2Al2", "space_group": "I4/mmm", "property": "electric field gradients and quadrupole couplings", "method": {"name": "r²SCAN", "program": "dft", "known_error": "These runs use's own PAW data, which differ from the ground state's."}, "notes": ["The gradients are for atoms at rest. Vzz is the tensor's principal value of largest size. A coupling is the size of eQVzz/h, for the isotope's tabulated quadrupole moment Q (Stone, IAEA, INDC(NDS)-0833, 2021).", "Spin–orbit coupling is left out, which can move the gradients at and beside Au. In our tests it moved some heavy elements' by next to nothing, and Bi's in Bi₂Se₃ by over half."], "caution": "Some of these results are doubtful; see the notes after them.", "structure": {"cell": {"a": 4.455, "c": 11.82}, "sites": [["Ba", "2a", 0, 0, 0], ["Au", "4e", 0, 0, 0.3618], ["Al", "4d", 0, 0.5, 0.25]], "relaxed_in": "r²SCAN", "starting_structure": "a calculated one from the Open Quantum Materials Database"}, "values": {"sites": {"Ba": {"Vzz_1e21_V_per_m2": 2.24, "asymmetry": 0.0, "isotope": "137Ba", "quadrupole_coupling_size_MHz": 12.8, "highest_NQR_line_MHz": 6.4}, "Au": {"Vzz_1e21_V_per_m2": 11.4, "asymmetry": 0.0, "Vzz_axis": "along c", "isotope": "197Au", "quadrupole_coupling_size_MHz": 151, "highest_NQR_line_MHz": 75.7}, "Al": {"Vzz_1e21_V_per_m2": -0.67, "asymmetry": 0.0, "isotope": "27Al", "quadrupole_coupling_size_MHz": 2.36, "highest_NQR_line_MHz": 0.708}}}, "ground_state": {"method": "r²SCAN", "program": "dft", "energy_above_hull_meV_per_atom": 24, "magnetic_order": "none"}, "notes_on_the_results": {"notes": ["By Löwdin's projections in the DFT code, Au's d orbitals hold 9.60 electrons, and dxy + dx²−y² − (dxz + dyz)/2 − dz² is −0.06, with z along the axis of Vzz. These counts move charge from anions to cations, so they compare only between sites with like neighbours, and to about 0.03 electron. A positive imbalance makes Vzz more positive, but uneven p orbitals, which aren't counted, often outweigh it.", "The gradient at Au is less sure than the known error says. Those of linear gold(I) were 11 to 38% too small, and those of square-planar gold(III) up to 1.9 mm/s off, most of all where the measured one is near zero.", "At Ba and Al, a coarser mesh of k-points may change the gradient by up to a quarter, or by 0.04 × 10²¹ V/m² where it is small.", "The remaining notes are on the crystal's structure and ground state.", "The crystal lies 24 meV per atom above another structure of this formula, one built by analogy with a form of BaPt₂Ga₂, in space group C2/c."]}, "run_times": {"this_property": ["r²SCAN single point with electric field gradients (5 atoms, 3,888 k-points): 60 s on 4 vCPUs (Intel Xeon).", "r²SCAN single point with electric field gradients on a coarser k-mesh as a check (5 atoms, 1,600 k-points): 17 s on 4 vCPUs (Intel Xeon).", "r²SCAN single point (5 atoms, 864 k-points): 20 s on 4 vCPUs (Intel Xeon).", "Together these used 6.5 vCPU-minutes."]}}